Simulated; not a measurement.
{"material": "amorphous B₅₅Si₄₅ oxide", "nominal_atomic_percent": {"B": 20.18, "O": 63.3, "Si": 16.51}, "how_its_cells_were_made": "The learned potential PET-MAD-S 1.6 cooled 6 melts of about 99 atoms (starting temperature 3800 to 4500 K) at 100 to 120 K/ps, with its pressure corrected to DFT's, to 45% of their starting temperature, and then to 300 K in a few ps. VASP, in r²SCAN+rVV10 without spin, then relaxed each glass's atoms and volume at 0 K. Springs kept the hot anions from pairing. So fast a quench leaves more disorder than a real glass has, and the composition may really crystallise or unmix.", "cell": "Number 2 of 6. One cell's values scatter about the glass's.", "atoms_in_the_cell": {"B": 20, "O": 64, "Si": 17}, "structure": {"method": "A learned potential's quench, last relaxed in r²SCAN+rVV10 by our DFT code.", "cubic_cell_side_angstrom": 11.252, "positions_angstrom": {"B": [[5.93, 6.75, 1.71], [5.96, 10.02, 3.97], [11.08, 9.59, 4.7], [11.2, 5.34, 7.12], [5.88, 2.73, 5.71], [10.64, 7.69, 11.04], [8.15, 2.47, 6.24], [4.38, 9.92, 5.83], [8.63, 1.24, 0.98], [7.15, 8.11, 3.23], [8.51, 6.85, 10.3], [10.64, 10.25, 8.48], [1.28, 4.24, 5.32], [7.04, 4.78, 10.74], [3.34, 0.57, 6.87], [3.44, 1.84, 8.92], [6.93, 8.39, 0.06], [4.18, 7.43, 5.23], [7.93, 6.5, 6.17], [3.01, 6.27, 10.72]], "O": [[8.06, 5.81, 4.99], [2.35, 5.59, 2.41], [6.79, 9.69, 0.5], [1.03, 5.11, 6.34], [8.11, 8.82, 2.56], [5.17, 2.83, 1.57], [6.13, 7.41, 0.55], [3.13, 2.22, 3.16], [10.08, 9.06, 8.11], [10.47, 4.28, 7.6], [6.44, 10.77, 2.92], [11.22, 10.92, 5.05], [2.37, 3.44, 5.42], [0.22, 4.5, 1.59], [4.74, 2.25, 5.16], [4.14, 10.73, 6.91], [4.69, 6.39, 5.91], [0.53, 8.22, 10.51], [4.8, 6.0, 1.83], [2.82, 0.8, 9.55], [11.04, 9.27, 3.38], [0.34, 10.86, 7.69], [2.21, 0.52, 6.09], [10.84, 2.16, 9.11], [2.65, 3.45, 0.91], [8.7, 3.29, 5.29], [3.82, 2.96, 9.6], [7.81, 5.7, 10.12], [7.66, 2.06, 1.45], [6.97, 3.82, 3.32], [1.82, 5.65, 11.07], [10.27, 10.86, 9.65], [0.04, 1.94, 6.51], [0.77, 0.94, 11.16], [0.5, 4.23, 4.2], [4.01, 8.62, 5.87], [6.98, 6.17, 7.1], [9.48, 1.62, 11.25], [5.0, 10.52, 4.77], [10.87, 6.62, 7.44], [8.71, 11.22, 1.5], [4.18, 4.53, 3.91], [2.33, 10.06, 11.15], [6.75, 6.88, 2.81], [6.91, 1.9, 6.05], [11.01, 8.61, 5.66], [8.84, 2.19, 7.37], [7.13, 4.57, 0.84], [8.71, 7.59, 6.4], [4.75, 4.84, 7.96], [4.07, 5.55, 10.3], [3.72, 7.21, 3.96], [3.1, 7.62, 10.85], [6.41, 8.73, 4.21], [6.07, 4.07, 5.91], [1.52, 8.25, 1.7], [11.15, 6.63, 3.2], [3.65, 1.7, 7.59], [9.87, 6.85, 10.29], [6.17, 4.01, 10.02], [3.33, 0.97, 0.88], [10.3, 7.93, 1.1], [7.9, 8.08, 10.42], [9.4, 4.62, 3.13]], "Si": [[5.61, 5.38, 6.73], [8.21, 4.4, 4.2], [10.38, 2.67, 7.65], [2.3, 0.4, 11.02], [3.79, 5.85, 3.07], [3.58, 3.11, 4.42], [0.63, 0.43, 6.33], [10.66, 1.06, 10.29], [4.68, 4.32, 9.47], [3.62, 2.36, 1.62], [1.75, 4.75, 1.16], [0.05, 8.02, 2.38], [10.95, 5.03, 3.05], [1.87, 8.55, 0.13], [10.2, 7.98, 6.9], [7.53, 10.19, 1.85], [6.71, 3.31, 1.79]]}}, "density": {"method": "The volume that VASP's r²SCAN+rVV10 gave after the learned potential's quench.", "known_error": "It was 4% from the measured density (root mean square) in 45 oxide glasses and dense films.", "g_per_cm3": 2.0}, "thermal_conductivity": {"method": "Calculated by the harmonic theory of Allen and Feldman, in r²SCAN+rVV10 without spin, by our plane-wave PAW DFT code. That relaxed the cell's atoms again at its volume, to 0.003 eV/Å, and found its force constants by perturbation theory, at 500 eV and Γ. They were interpolated to 4×4×4 wavevectors, with the long-ranged forces of the Born charges. A mode's diffusivity sums its couplings to the others by the heat flux, and we gave that sum's delta function a Gaussian's standard deviation of 1.8 meV, which is four spacings of the lower half of the modes. The modes have Bose–Einstein statistics, and the structure is frozen at every temperature. Anharmonicity, the long free paths of sound waves, any electrons' heat and a film's interfaces are left out.", "known_error": "It usually reads low, and it failed its check on films. For about 55 bulk oxide glasses at room temperature, it gave a median 0.8 of the measured value, and 0.65 to 1.1 for eight in ten. About a quarter of those were measured as diffusivities, which we multiplied by our own heat capacities. For 19 oxide and nitride films the median was 0.8 too, but that range was 0.5 to 1.6, and it predicted the changes between one laboratory's films no better than assuming none. In–Zn and In–Ga–Zn oxides read 0.45 to 0.75, and no oxide of Hf or Zr could be checked. Other temperatures are nearly unchecked, and the cold values can be much lower still, as Si₃N₄'s was at 100 K.", "at_300_k_w_per_m_k": 0.663, "along_x_y_and_z_at_300_k_w_per_m_k": [0.679, 0.737, 0.572], "by_temperature_w_per_m_k": {"100 K": 0.324, "150 K": 0.447, "200 K": 0.538, "250 K": 0.607, "300 K": 0.663, "400 K": 0.745, "500 K": 0.802, "600 K": 0.843}}, "dielectric_response": {"method": "Perturbation theory in r²SCAN+rVV10 by our DFT code, on a shifted 2×2×2 mesh, with the ions' part from the harmonic modes at Γ. One soft mode can dominate that part in a cell.", "known_error": "These weren't themselves checked against measurements. In 356 oxide cells both constants were a median 2% above those of a method in VASP, whose static constant erred by about 25% against measured oxides. That one was 1.6 to 1.8 times too high for five of nine films with much La or Zr, and only 0.4 to 0.6 of the four highest measured constants, those of Nb₂O₅, SrTa₂O₆, LaLuO₃ and a bismuth borate.", "electronic_dielectric_constant": 2.11, "static_dielectric_constant": 3.5, "mean_born_charges_e": {"B": 2.22, "O": -1.56, "Si": 3.25}}, "run_times": ["r²SCAN+rVV10 relaxation, perturbation theory with a field and Allen–Feldman sums in our DFT code (101 atoms): 411 s on 16 vCPUs (AMD EPYC)."]}